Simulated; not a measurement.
{"formula": "C17H14O7", "space_group": "P-1", "property": "electric field gradients and quadrupole couplings", "method": {"name": "r²SCAN+rVV10", "program": "dft", "known_error": "In our tests on 74 crystals, 83 quadrupole couplings of various elements lay typically 10% from the measured ones, and within 25% four times in five, though small ones can be far off."}, "notes": ["The gradients are for atoms at rest. Vzz is the tensor's principal value of largest size. A coupling is the size of eQVzz/h, for the isotope's tabulated quadrupole moment Q (Stone, IAEA, INDC(NDS)-0833, 2021). A site's number counts its element's sites in the structure's order.", "Our tests had no ²H. Where water or a CH₃, NH₃ or NH₄ group turns, a measured coupling is an average, and can be far smaller.", "The remaining notes are on the crystal's structure and ground state.", "In a crystal of molecules, the gap in r²SCAN+rVV10 was typically 35 to 45% narrower than by G₀W₀ in our tests."], "caution": "Some of these results are doubtful; see the notes after them.", "values": {"sites": {"C1": {"Vzz_1e21_V_per_m2": -3.46, "asymmetry": 0.59}, "C2": {"Vzz_1e21_V_per_m2": 3.19, "asymmetry": 0.11}, "C3": {"Vzz_1e21_V_per_m2": 3.38, "asymmetry": 0.62}, "C4": {"Vzz_1e21_V_per_m2": -2.35, "asymmetry": 0.9}, "C5": {"Vzz_1e21_V_per_m2": 0.62, "asymmetry": 0.43}, "C6": {"Vzz_1e21_V_per_m2": 4.5, "asymmetry": 0.14}, "C7": {"Vzz_1e21_V_per_m2": -3.37, "asymmetry": 0.13}, "C8": {"Vzz_1e21_V_per_m2": -3.17, "asymmetry": 0.82}, "C9": {"Vzz_1e21_V_per_m2": -3.3, "asymmetry": 0.14}, "C10": {"Vzz_1e21_V_per_m2": 0.95, "asymmetry": 0.54}, "C11": {"Vzz_1e21_V_per_m2": 5.01, "asymmetry": 0.02}, "C12": {"Vzz_1e21_V_per_m2": -3.59, "asymmetry": 0.06}, "C13": {"Vzz_1e21_V_per_m2": 1.57, "asymmetry": 0.99}, "C14": {"Vzz_1e21_V_per_m2": 2.11, "asymmetry": 0.39}, "C15": {"Vzz_1e21_V_per_m2": 1.86, "asymmetry": 0.23}, "C16": {"Vzz_1e21_V_per_m2": 3.12, "asymmetry": 0.18}, "C17": {"Vzz_1e21_V_per_m2": 3.02, "asymmetry": 0.19}, "H1": {"Vzz_1e21_V_per_m2": 2.83, "asymmetry": 0.08, "isotope": "2H", "quadrupole_coupling_size_MHz": 0.195, "highest_NQR_line_MHz": 0.15}, "H2": {"Vzz_1e21_V_per_m2": 3.51, "asymmetry": 0.13, "isotope": "2H", "quadrupole_coupling_size_MHz": 0.243, "highest_NQR_line_MHz": 0.19}, "H3": {"Vzz_1e21_V_per_m2": 2.69, "asymmetry": 0.08, "isotope": "2H", "quadrupole_coupling_size_MHz": 0.186, "highest_NQR_line_MHz": 0.143}, "H4": {"Vzz_1e21_V_per_m2": 3.44, "asymmetry": 0.14, "isotope": "2H", "quadrupole_coupling_size_MHz": 0.237, "highest_NQR_line_MHz": 0.186}, "H5": {"Vzz_1e21_V_per_m2": 2.7, "asymmetry": 0.08, "isotope": "2H", "quadrupole_coupling_size_MHz": 0.187, "highest_NQR_line_MHz": 0.144}, "H6": {"Vzz_1e21_V_per_m2": 2.91, "asymmetry": 0.07, "isotope": "2H", "quadrupole_coupling_size_MHz": 0.201, "highest_NQR_line_MHz": 0.155}, "H7": {"Vzz_1e21_V_per_m2": 2.73, "asymmetry": 0.1, "isotope": "2H", "quadrupole_coupling_size_MHz": 0.188, "highest_NQR_line_MHz": 0.146}, "H8": {"Vzz_1e21_V_per_m2": 2.9, "asymmetry": 0.06, "isotope": "2H", "quadrupole_coupling_size_MHz": 0.201, "highest_NQR_line_MHz": 0.154}, "H9": {"Vzz_1e21_V_per_m2": 2.86, "asymmetry": 0.2, "isotope": "2H", "quadrupole_coupling_size_MHz": 0.198, "highest_NQR_line_MHz": 0.158}, "H10": {"Vzz_1e21_V_per_m2": 2.76, "asymmetry": 0.09, "isotope": "2H", "quadrupole_coupling_size_MHz": 0.191, "highest_NQR_line_MHz": 0.147}, "H11": {"Vzz_1e21_V_per_m2": 2.78, "asymmetry": 0.09, "isotope": "2H", "quadrupole_coupling_size_MHz": 0.192, "highest_NQR_line_MHz": 0.149}, "H12": {"Vzz_1e21_V_per_m2": 2.76, "asymmetry": 0.09, "isotope": "2H", "quadrupole_coupling_size_MHz": 0.191, "highest_NQR_line_MHz": 0.147}, "H13": {"Vzz_1e21_V_per_m2": 2.92, "asymmetry": 0.09, "isotope": "2H", "quadrupole_coupling_size_MHz": 0.202, "highest_NQR_line_MHz": 0.156}, "H14": {"Vzz_1e21_V_per_m2": 2.92, "asymmetry": 0.06, "isotope": "2H", "quadrupole_coupling_size_MHz": 0.202, "highest_NQR_line_MHz": 0.154}, "O1": {"Vzz_1e21_V_per_m2": -19.3, "asymmetry": 0.87, "Vzz_axis": "at 90° to its shortest bond (to C)", "isotope": "17O", "quadrupole_coupling_size_MHz": 11.9, "highest_NQR_line_MHz": 3.22}, "O2": {"Vzz_1e21_V_per_m2": 15.2, "asymmetry": 0.77, "Vzz_axis": "at 46° to the line to its nearest atom, an H", "isotope": "17O", "quadrupole_coupling_size_MHz": 9.43, "highest_NQR_line_MHz": 2.59}, "O3": {"Vzz_1e21_V_per_m2": 16.4, "asymmetry": 0.19, "Vzz_axis": "at 30° to its shortest bond (to C)", "isotope": "17O", "quadrupole_coupling_size_MHz": 10.2, "highest_NQR_line_MHz": 3.03}, "O4": {"Vzz_1e21_V_per_m2": 17.1, "asymmetry": 0.64, "Vzz_axis": "at 31° to its shortest bond (to C)", "isotope": "17O", "quadrupole_coupling_size_MHz": 10.6, "highest_NQR_line_MHz": 2.97}, "O5": {"Vzz_1e21_V_per_m2": -12.6, "asymmetry": 0.71, "Vzz_axis": "at 89° to its shortest bond (to C)", "isotope": "17O", "quadrupole_coupling_size_MHz": 7.81, "highest_NQR_line_MHz": 2.17}, "O6": {"Vzz_1e21_V_per_m2": 14.7, "asymmetry": 0.68, "Vzz_axis": "along b", "isotope": "17O", "quadrupole_coupling_size_MHz": 9.11, "highest_NQR_line_MHz": 2.54}, "O7": {"Vzz_1e21_V_per_m2": 14.1, "asymmetry": 0.63, "Vzz_axis": "at 52° to the line to its nearest atom, an H", "isotope": "17O", "quadrupole_coupling_size_MHz": 8.74, "highest_NQR_line_MHz": 2.46}}}, "structure": {"cell": {"a": 6.554, "b": 8.432, "c": 13.538, "alpha": 101.32, "beta": 104.64, "gamma": 96.89}, "sites": [["C", "2i", 0.0103, 0.0301, 0.3182], ["C", "2i", 0.0165, 0.808, 0.6523], ["C", "2i", 0.0734, 0.262, 0.6912], ["C", "2i", 0.0737, 0.7159, 0.2468], ["C", "2i", 0.1044, 0.0988, 0.6558], ["C", "2i", 0.1229, 0.252, 0.0367], ["C", "2i", 0.1611, 0.7754, 0.594], ["C", "2i", 0.188, 0.848, 0.2272], ["C", "2i", 0.251, 0.0617, 0.5972], ["C", "2i", 0.2771, 0.9014, 0.5657], ["C", "2i", 0.3123, 0.3642, 0.3698], ["C", "2i", 0.3199, 0.1313, 0.9266], ["C", "2i", 0.3527, 0.8508, 0.173], ["C", "2i", 0.3814, 0.9879, 0.8809], ["C", "2i", 0.4216, 0.2836, 0.9218], ["C", "2i", 0.4174, 0.7081, 0.1278], ["C", "2i", 0.458, 0.0032, 0.1674], ["H", "2i", 0.0046, 0.2064, 0.0727], ["H", "2i", 0.0228, 0.4891, 0.244], ["H", "2i", 0.0601, 0.3368, 0.9901], ["H", "2i", 0.1314, 0.548, 0.6004], ["H", "2i", 0.2698, 0.3154, 0.0979], ["H", "2i", 0.3022, 0.8702, 0.8855], ["H", "2i", 0.3346, 0.4282, 0.451], ["H", "2i", 0.3429, 0.5896, 0.1323], ["H", "2i", 0.3206, 0.2868, 0.6041], ["H", "2i", 0.3779, 0.4467, 0.3284], ["H", "2i", 0.3873, 0.8719, 0.5201], ["H", "2i", 0.3892, 0.2567, 0.3671], ["H", "2i", 0.3723, 0.3957, 0.954], ["H", "2i", 0.4122, 0.1155, 0.2016], ["O", "2i", 0.0858, 0.3162, 0.3159], ["O", "2i", 0.0955, 0.5601, 0.2094], ["O", "2i", 0.1512, 0.0019, 0.2623], ["O", "2i", 0.1626, 0.1102, 0.9729], ["O", "2i", 0.1707, 0.3862, 0.6712], ["O", "2i", 0.1959, 0.622, 0.5646], ["O", "2i", 0.3658, 0.1845, 0.5735]], "relaxed_in": "r²SCAN+rVV10", "starting_structure": "a measured one from the Crystallography Open Database"}, "ground_state": {"method": "r²SCAN+rVV10", "program": "dft", "energy_above_hull_meV_per_atom": 260, "magnetic_order": "none"}, "notes_on_the_results": {"notes": ["By Löwdin's projections, O1's p orbital along the axis of Vzz holds 1.89 electrons, and the two across it 1.43 each on average; O3's p orbital along the axis of Vzz holds 1.26 electrons, and the two across it 1.70 each on average; O4's p orbital along the axis of Vzz holds 1.25 electrons, and the two across it 1.72 each on average. These counts move charge from anions to cations, so they compare only between sites with like neighbours, and to about 0.03 electron. In our tests such counts followed large changes of a gradient, but not always those of about 10%.", "Where the asymmetry is near 1, Vzz's sign and axis say little."]}, "run_times": {"this_property": ["r²SCAN+rVV10 single point with electric field gradients (76 atoms, 72 k-points): 56 s on 16 vCPUs (Intel Xeon).", "r²SCAN+rVV10 single point (76 atoms, 72 k-points): 84 s on 16 vCPUs (Intel Xeon).", "Together these used 37 vCPU-minutes."]}}